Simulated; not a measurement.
{"formula": "BaCoTe2O8", "space_group": "C2/m", "property": "altermagnetism and spin splitting", "method": {"name": "r²SCAN+U (U = 2.3 eV on Co)", "program": "dft", "known_error": "Its classing of a given order agreed with a second analysis for all 137 antiferromagnets in our tests, so it is as sure as the calculated order and structure."}, "notes": ["These values belong to the calculated collinear order, which may well not be the real one, and another order would have others.", "In the calculated order, spins are opposed in half of the Co–Co pairs at 5.15 Å and in all at 5.84 Å. The real crystal's pattern can be another.", "The values leave out spin–orbit coupling.", "The remaining notes are on the crystal's structure and ground state.", "In our tests on oxides, the gap in r²SCAN with a U missed measured ones by 0.5 eV on average, and was about as often too wide as too narrow.", "r²SCAN+U can choose the wrong magnetic order, or give one to a crystal that really has none."], "values": {"is_altermagnet": false, "largest_spin_moment_within_a_sphere_μB": 2.58}, "structure": {"cell": {"a": 8.49, "b": 5.839, "c": 7.936, "beta": 95.4}, "sites": [["Ba", "2a", 0, 0, 0], ["Co", "2c", 0, 0, 0.5], ["Te", "4i", 0.3774, 0, 0.7032], ["O", "4i", 0.236, 0, 0.5169], ["O", "4i", 0.3061, 0, 0.9127], ["O", "8j", -0.0013, 0.2431, 0.2989]], "relaxed_in": "r²SCAN+U (U = 2.3 eV on Co)", "starting_structure": "a calculated one from the Alexandria database"}, "ground_state": {"method": "r²SCAN+U", "program": "dft", "energy_above_hull_meV_per_atom": 159, "magnetic_order": "antiferromagnetic"}, "notes_on_the_results": {"notes": ["It isn't an altermagnet, since a translation takes one spin's atoms to the other's, which makes the two spins' bands the same at every k-point. None of the orders that were searched is one."]}}